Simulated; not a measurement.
{"formula": "MnV2O6", "space_group": "C2/m", "property": "orbital make-up of the electronic states", "method": {"name": "r²SCAN+U (U = 1.7 eV on Mn and 1 eV on V), with Löwdin's projections of the states", "program": "our DFT code", "known_error": "In our tests on eleven compounds of Cr to Ni, VASP's U, which acts on other orbitals than our DFT code's, gave the d states 1 to 9 points more of the valence edge, in one made the lowest empty state another band's, and moved the d states' centre up by up to 0.4 eV and the anion's p down by up to 0.6 in the five where those were compared, while another choice of orbitals often changes a share by 10 to 60% of itself."}, "notes": ["Our DFT code projects the states on free atoms' orbitals, made orthogonal by Löwdin's method, and our own script averages over energy, so counts and shares are approximate.", "A shell's centre is the mean energy of the middle 80% of its filled states, over all its element's atoms, and its marks are the means around their 10% and 90% points. Its count includes its share of the bonds, so a formally empty shell has one too.", "What a shell has below the lowest energy that is counted, as in the 2s bands of N, O and F, is left out, so its count can be short.", "Energies are from the valence-band top, and states are counted down to −12 eV. A shell may have gaps between its marks, so its centre is a mean and needn't be a level. Weight in a distant band can pull a mark far out, and the centre too.", "The U lowers the filled states of the shell that it acts on and raises the empty ones, so these figures depend on its size.", "The shares of the highest filled and the lowest empty state are means over any states that are degenerate with them. Those within 0.3 eV can differ, since a flatter band nearby can outweigh that state.", "The rest of the states lies in shells that aren't named, such as most elements' outer s, or in no orbital, as between the atoms. Most metals' empty p shells aren't projected on, so their neighbours' counts and shares take in part of that weight.", "The remaining notes are on the crystal's structure and ground state.", "In our tests on oxides of divalent Mn or Ni, the gap in r²SCAN with a U was mostly too narrow, by up to 1.8 eV.", "r²SCAN+U can choose the wrong magnetic order, or give one to a crystal that really has none."], "caution": "The crystal's structure or ground state is in some doubt; see the notes after the results.", "structure": {"cell": {"a": 9.325, "b": 3.505, "c": 6.742, "beta": 112.86}, "sites": [["Mn", "2a", 0, 0, 0], ["V", "4i", 0.1892, 0, 0.6484], ["O", "4i", 0.033, 0, 0.7127], ["O", "4i", 0.3062, 0, 0.4349], ["O", "4i", 0.344, 0, 0.8838]], "relaxed_in": "r²SCAN+U (U = 1.7 eV on Mn and 1 eV on V)", "starting_structure": "a calculated one from the Open Quantum Materials Database"}, "values": {"filled_shells": {"Mn 3d": {"electrons_per_atom": 5.1, "centre_eV": -2.89, "lower_mark_eV": -5.4, "upper_mark_eV": -0.8}, "V 3d": {"electrons_per_atom": 2.9, "centre_eV": -4.76, "lower_mark_eV": -6.3, "upper_mark_eV": -2.4}, "O 2p": {"electrons_per_atom": 4.8, "centre_eV": -3.92, "lower_mark_eV": -6.0, "upper_mark_eV": -2.0}}, "shares_within_0.3_eV_of_the_valence_band_top_percent": {"Mn 3d": 43, "O 2p": 42, "V 3d": 11, "the rest": 4}, "shares_within_0.3_eV_of_the_conduction_band_bottom_percent": {"V 3d": 75, "O 2p": 18, "Mn 3d": 1, "the rest": 5}, "shares_of_the_highest_filled_state_percent": {"Mn 3d": 45, "O 2p": 45, "V 3d": 6, "the rest": 4}, "shares_of_the_lowest_empty_state_percent": {"V 3d": 78, "O 2p": 20, "the rest": 2}, "other_spins_edge_below_the_valence_band_top_eV": 1.71, "other_spins_edge_above_the_conduction_band_bottom_eV": 0.19, "top_and_bottom_have_opposite_spins": false}, "ground_state": {"method": "r²SCAN+U", "program": "our DFT code", "energy_above_hull_meV_per_atom": 0, "magnetic_order": "ferromagnetic", "kind_of_order_is_decided_in_this_method": false}, "notes_on_the_results": {"notes": ["The remaining notes are on the crystal's structure and ground state.", "The crystal's relaxation began in space group P-1 with 9 atoms in the primitive cell, and ended within 0.03 Å of the higher symmetry of space group C2/m.", "The magnetic order is undecided, since the lowest states are too close to rank with confidence.", "The gap depends on the order: in r²SCAN+U and on the same k-points, another state, with opposed spins and no net moment, has a gap that is 0.28 eV wider."]}, "run_times": {"this_property": ["Our DFT code, r²SCAN+U single point with density of states (9 atoms, 256 k-points, 2,601-point k-mesh for the density of states, spin-polarised): 31 s on 16 vCPUs (AMD EPYC)."]}}